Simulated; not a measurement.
{"formula": "ScPdCuAl", "space_group": "F-43m", "property": "relaxed structure and formation energy", "method": {"name": "r²SCAN", "program": "dft", "known_error": "On alloys and other crystals with few anions or none in our tests, it missed measured formation enthalpies by 0.05 eV per atom and volumes by 1.5% on average. Its competing phases and elements may have used any of our builds. Put on one zero, their energies agreed within 0.13 meV per atom in nine of ten, but about one magnetic run in fifty ended in another state."}, "notes": ["A learned potential took the relaxation's first steps, and DFT finished it. No distortion of lower symmetry was looked for, except any that an order of spins or orbitals brings, so the crystal may be unstable against one.", "The hull is built from a list of measured and predicted phases of these elements, in the same method. Most of those were relaxed by a learned potential and then loosely by DFT, which in a few left the potential's cell as it was.", "In our tests the cohesive energies of 22 transition metals missed by 0.4 eV per atom on average, and a compound carries its elements' errors in proportion.", "The states at the Fermi level are averaged over about 0.1 eV.", "The formation energy is relative to hcp Sc (ferromagnetic in r²SCAN, unlike the real metal; the moments lower that metal by about 40 meV per Sc atom), fcc Pd (ferromagnetic in r²SCAN, unlike the real metal; the moments lower that metal by about 10 meV per Pd atom), fcc Cu and fcc Al.", "Our list of phases has no other structure of this formula, so none was compared."], "structure": {"cell": {"a": 6.267}, "sites": [["Sc", "4a", 0, 0, 0], ["Pd", "4c", 0.25, 0.25, 0.25], ["Cu", "4d", 0.75, 0.75, 0.75], ["Al", "4b", 0.5, 0.5, 0.5]], "relaxed_in": "r²SCAN", "before_relaxation": {"source": "a calculated one from the Open Quantum Materials Database", "space_group": "F-43m", "cell": {"a": 6.309}, "sites": [["Sc", "4a", 0, 0, 0], ["Pd", "4c", 0.25, 0.25, 0.25], ["Cu", "4d", 0.75, 0.75, 0.75], ["Al", "4b", 0.5, 0.5, 0.5]]}}, "values": {"formation_energy_eV_per_atom": -0.678, "energy_above_hull_meV_per_atom": 21, "cohesive_energy_eV_per_atom": 4.58, "band_gap_eV": 0.0, "states_at_fermi_level_per_eV_per_atom": 0.49, "unenhanced_sommerfeld_coefficient_mJ_per_K2_per_mol_of_atoms": 1.16, "density_g_per_cm3": 6.53, "volume_Å3_per_atom": 15.39, "magnetic_order": "none", "dimensions_of_bonding": 3, "is_polar": false, "nearest_neighbours_Å": {"Pd–Al": 2.71, "Sc–Cu": 2.71, "Sc–Pd": 2.71}, "neighbours": {"Sc": "4 Pd at 2.71 Å, 4 Cu at 2.71 Å and 6 Al at 3.13 Å", "Pd": "4 Al at 2.71 Å, 4 Sc at 2.71 Å and 6 Cu at 3.13 Å", "Cu": "4 Sc at 2.71 Å, 4 Al at 2.71 Å and 6 Pd at 3.13 Å", "Al": "4 Pd at 2.71 Å, 4 Cu at 2.71 Å and 6 Sc at 3.13 Å"}, "lowest_mixture_of_other_formulas": [{"formula": "ScCu2Al", "space_group": "Fm-3m", "share_of_atoms": 0.5, "formation_energy_eV_per_atom": -0.435, "structure_is_from": "the Materials Project"}, {"formula": "ScPd2Al", "space_group": "Fm-3m", "share_of_atoms": 0.5, "formation_energy_eV_per_atom": -0.965, "structure_is_from": "the Materials Project"}], "energy_above_that_mixture_meV_per_atom": 21}, "notes_on_the_results": {"notes": ["No lower state came from starting with parallel or opposed spins."]}, "run_times": {"relaxation_and_ground_state": ["The learned potential PET-MAD, first guess at the structure, which DFT may not use (4 atoms): 12 s on 4 vCPUs (Intel Xeon).", "r²SCAN single point, 7 runs: from 5 s (4 atoms, 5×5×5 k-mesh, spin-polarised) to 15 s (8 atoms, 256 k-points, spin-polarised, light settings) on 4 vCPUs (AMD EPYC), summing to 59 s.", "r²SCAN relaxation, 2 runs (4 atoms): 9 s (9×9×9 k-mesh, 5 steps) and 10 s (15×15×15 k-mesh, 2 steps) on 4 vCPUs (AMD EPYC).", "r²SCAN single point with band energies (4 atoms, 9×9×9 k-mesh, bands at 132 k-points): 10 s on 4 vCPUs (AMD EPYC).", "Together these used 6.7 vCPU-minutes."]}}